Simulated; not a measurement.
{"formula": "TlScTe2", "space_group": "R-3m", "property": "infrared spectrum", "method": {"name": "r²SCAN+rVV10, from the harmonic vibrations at Γ and the Born charges, with the response to a field in r²SCAN", "program": "dft", "known_error": "In our tests of r²SCAN on 200 measured infrared and Raman lines of 41 crystals, half of the frequencies were within 1.6% and nine in ten within 7%, soft ones worst, but no intensity was compared with a measurement."}, "notes": ["By symmetry, the optical modes are A1g + Eg, seen in Raman spectra alone; and 2A2u + 2Eu, seen in infrared spectra alone.", "Only a few kinds of bond are examined in naming a mode's motion, so it may also stretch others.", "The lines are at their harmonic, transverse frequencies. Stability away from Γ wasn't calculated. Intensities are areas, averaged over directions and for a mole of the formula as it's written. A relative one has the largest as 100, and is null where symmetry forbids the line. Brackets give the direction of the field that is absorbed. Only the main shares of the kinetic energy are given.", "The remaining notes are on the crystal's structure and ground state.", "With spin–orbit coupling a gap in r²SCAN+rVV10 is usually too narrow, so it needn't be nearer the real one than the gap without."], "caution": "Some of these results are doubtful; see the notes after them.", "values": {"infrared_active_lines": 4, "strongest_line_cm-1": null}, "structure": {"cell": {"a": 4.226, "c": 24.138}, "sites": [["Tl", "3a", 0, 0, 0], ["Sc", "3b", 0, 0, 0.5], ["Te", "6c", 0, 0, 0.2349]], "relaxed_in": "r²SCAN+rVV10", "starting_structure": "a calculated one from the Materials Project"}, "ground_state": {"method": "r²SCAN+rVV10", "program": "dft", "energy_above_hull_meV_per_atom": 0, "magnetic_order": "none"}, "notes_on_the_results": {"notes": ["In r²SCAN+rVV10 the gap is only 0.16 eV, under the 0.3 eV that we ask of an infrared spectrum. So the spectrum's numbers are only as calculated, and none but the number of lines counts as a value.", "The Born charges, as means over directions and each element's atoms, are 2.36 for Tl, 3.82 for Sc and −3.09 for Te. A line's dipole needn't follow from the mean Born charges, since their principal values run from 1.75 to 3.58 for Tl and from 2.41 to 4.52 for Sc.", "Spin–orbit coupling closes the gap in r²SCAN+rVV10, so these values, which leave it out, may be far off.", "The remaining notes are on the crystal's structure and ground state.", "In r²SCAN+rVV10, a gap as narrow as this crystal's is often half the real one, or less."]}, "run_times": {"this_property": ["r²SCAN+rVV10 finite-difference Γ-point phonons with their ground state (4 atoms, 392 k-points): 27 s on 16 vCPUs (Intel Xeon).", "r²SCAN DFPT permittivity and Born charges with their ground state (4 atoms, 392 k-points, further k-points of its own for the field's response): 48 s on 16 vCPUs (Intel Xeon).", "Together these used 20 vCPU-minutes."]}}